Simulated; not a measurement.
{"film": "amorphous In–Ga–Zn oxide (In:Ga:Zn = 1:4:1)", "defect": "one added H", "method": "Plane-wave PAW DFT in VASP 6.6.1, with the potentials In_d, Ga_d_GW, Zn, O and H, at 450 eV, in a periodic amorphous cell of about 72 metal atoms, made self-consistent at the one k-point (¼, ¼, ¼). Each run begins with a rough one in PBEsol, which in a charged cell gives a BRMIX warning, as it starts from neutral atoms. Every run is a single point at a structure that r²SCAN relaxed in our DFT code, in a cell that a learned potential had quenched. A defect's structure is a minimum from a search about one site. It needn't be the lowest there, nor its charge the stable one. The cell has one defect for about 100 O, and a uniform background cancels any charge. Its O are matched to the perfect film's by the least movement, which also names any vacant site, and a distance from the defect is from the nearest of that site and its H. r²SCAN and LAK are meta-GGAs, and HSE06 is a screened hybrid. A shift is a core electron's binding energy, as XPS sees it, less its element's mean in the perfect cell. An initial-state shift has no hole, and is that of the depth of r²SCAN's 1s level, for the metals too. A shift with the hole comes from the cost in total energy of taking an electron from one atom's O 1s, In 3d, Ga 2p or Zn 2p shell and out of the cell, while the valence electrons relax, without spin, and the atoms and the other core electrons are held. That cost less the 1s level's depth is set against its mean over eight O, or two atoms of that metal, drawn at random from the perfect cell, and the difference is added to the initial-state shift. A defect's cell is aligned with the perfect one on the levels of the half of the atoms that lie furthest from the defect. The atoms described are any hydroxyl's O, the nearest metal to any H on metal and, where electrons are trapped, the nearby metal or pair of metals whose spheres gain most s electrons in r²SCAN. Beside an H, those must also match the metals that hold the electrons in our DFT code. If that leaves no O or no metal, the most changed one is added, which is that within 4 Å whose 1s level the defect moves most, up or down. In, Ga and Zn count as bonded to O within 2.65, 2.35 and 2.5 Å, and to H within 2.45, 2.2 and 2.25, and H to O within 1.3.", "film's_making": "The film is modelled by 8 cubic, periodic and stoichiometric cells of 174 atoms, with no surface and no hydrogen of their own. A learned potential cooled each from a melt, at 10 K/ps from 1,900 to 700 K, at no pressure. r²SCAN relaxed the cells to zero pressure, though a cube keeps a shear stress of about 1 GPa, and aged them: it put a vacancy (neutral, and +2) or a proton at each O, or a hydride beside each metal atom, relaxed, undid that and relaxed again, and kept any form that was over 0.04 eV lower with no O–O or metal–metal bond. A wider search can still find lower ones. A sputtered or ALD film isn't made so, and its structure may differ.", "known_errors": "An initial-state shift can have the wrong sign beside a defect: in our first 450 or so defects, r²SCAN's hole added 0.4 to 1.0 eV at a hydroxyl, and took 0.3 to 1.0 eV from a metal with trapped electrons, 0.2 ± 0.1 from a hydride's metal and 0.1 ± 0.2 from an O beside a vacancy. Beside a charged defect that was alone, with no free carriers, the shifts would be roughly 0.2 eV higher for each positive charge and lower for each negative one, which can be 100% of them, and that isn't added. The few drawn atoms leave the zero of the shifts with a hole unsure by about 0.04 eV, or 8% of a shift of 0.5 eV. In five defects' cells, a cutoff of 600 eV or four k-points moved r²SCAN's shifts by at most 0.01 eV, or 2% of their mean size. Between gases, such shifts were within about 5% of those of PySCF with all electrons, though each metal had only two or three gases. No larger cell was tried, and no second code has repeated a film.", "lab_check": "Against hydroxyls' measured O 1s shifts in eight crystalline hydroxides and oxyhydroxides, r²SCAN's were 14% (0.16 eV) off on average, mostly too small, which passes our bar of 25%. LAK's and HSE06's were 12% off. In amorphous InGaZnO₄, ZnGa₂O₄ and ZnAl₂O₄, seven separations of O 1s from a metal's line, less the same in that metal's own oxide, were 92% (0.23 eV) off in r²SCAN, which misses that bar, though the sources themselves scatter by 0.1 to 0.3 eV. The shifts of metal–metal bonds in GaSe and InSe had the right sign and were 33% too small, but are too few for a test. No shift at a vacancy or a hydride was checked.", "series": "XPS shifts: added H atoms in amorphous In–Ga–Zn oxide (In:Ga:Zn = 1:4:1)", "cell": {"name": "cell 4, site 149", "atoms_with_no_defect": "In12 Ga48 Zn12 O102", "side_Å": 12.87, "film's_density_g/cm³": 5.53}, "charge": "−1", "hydrogen_is": "H on metal", "atoms_within_4_Å_of_the_defect_or_described_below,_by_their_numbers_in_this_cell,_xyz_in_Å": "H 174: 0.00 0.00 0.00; Ga 48: -0.26 1.55 0.00; Ga 55: 0.13 -1.05 -1.46; O 99: 1.95 -0.85 -0.74; O 80: -1.73 -1.17 -1.00; O 75: -0.58 1.78 1.77; O 130: 0.77 -0.91 2.36; O 139: -1.79 1.82 -0.93; O 149: 1.14 2.38 -0.86; Zn 62: 2.42 -0.77 1.20; O 118: 0.62 -0.03 -2.91; Ga 23: -0.58 0.30 3.03; In 2: 2.44 0.87 -1.95; Ga 18: -2.96 0.35 -1.29; Ga 34: -2.17 -2.49 0.26; O 155: -2.11 -0.86 2.43; O 170: 2.59 1.08 1.81; O 161: 0.63 -2.86 -1.62; O 153: -0.86 -3.33 1.25; Ga 36: 2.31 -2.86 -0.82; O 74: 2.42 -2.93 1.02; O 104: -3.87 0.83 0.34", "about_this_form": ["This form came from a search for H on metal, which usually isn't the lowest at this charge: in r²SCAN a hydroxyl beside a metal–metal bond is often lower."], "atoms": [{"line": "O 1s of atom 99", "is": "the most changed O within 4 Å", "neighbours_(and_how_many_O_each_metal_has)": "Ga at 1.97 Å (4 O), Zn at 2.00 Å (5 O), Ga at 2.04 Å (5 O), In at 2.16 Å (6 O); H at 2.25 Å", "from_the_defect_Å": 2.25, "in_the_perfect_film": "Ga at 1.93 Å (4 O), Ga at 1.94 Å (4 O), Zn at 2.14 Å (5 O), In at 2.27 Å (6 O)", "moved_from_there_Å": 1.09, "initial-state_shift_in_r²SCAN_eV": -0.24, "of_which_the_change_from_the_perfect_film_eV": -0.71, "shift_with_the_hole_eV": {"r²SCAN": -0.35, "LAK": -0.38, "HSE06": -0.34}}, {"line": "Ga 2p of atom 48", "is": "the nearest metal to an H on metal", "neighbours": "O at 1.81, 1.81 and 1.84 Å; H at 1.57 Å; nearest metal Ga at 3.01 Å", "from_the_defect_Å": 1.57, "in_the_perfect_film": "O at 1.81, 1.83, 1.84 and 1.94 Å; nearest metal Ga at 3.02 Å", "moved_from_there_Å": 0.36, "initial-state_shift_in_r²SCAN_eV": -0.14, "of_which_the_change_from_the_perfect_film_eV": -0.13, "shift_with_the_hole_eV": {"r²SCAN": -0.35, "LAK": -0.39, "HSE06": -0.36}}], "other_atoms_within_4_Å": {"columns": "the atom (and its neighbours), its distance from the defect in Å, its initial-state shift in r²SCAN, and the change in that from the perfect film, in eV", "rows": ["Ga 55 (4 O and 1 H, was 4 O) 1.81 0.41 -0.13", "O 80 (Ga3) 2.32 0.69 -0.08", "O 75 (Ga3) 2.57 -0.09 -0.06", "O 130 (InGaZn) 2.64 -0.84 0.02", "O 139 (Ga3) 2.72 -0.29 0.11", "O 149 (InGa2Zn) 2.77 0.23 0.26", "Zn 62 (5 O) 2.80 -0.50 -0.29", "O 118 (InGa2) 2.98 -0.07 -0.10", "Ga 23 (6 O) 3.10 -0.09 0.05", "In 2 (6 O) 3.24 0.22 -0.21", "Ga 18 (5 O) 3.25 0.25 0.10", "Ga 34 (4 O) 3.31 0.38 -0.01", "O 155 (Ga3) 3.33 0.53 -0.04", "O 170 (Ga2Zn) 3.35 -0.28 -0.03", "O 161 (Ga3) 3.35 0.39 -0.50", "O 153 (InGa2) 3.66 -0.08 -0.02", "Ga 36 (5 O, was 4 O) 3.77 -0.01 -0.45", "O 74 (InGaZn2) 3.93 -0.11 -0.38", "O 104 (Ga3) 3.97 0.79 -0.09"]}, "initial-state_shifts_in_r²SCAN_of_the_cell's_102_O": {"mean_change_from_the_perfect_film_of_the_13_within_4_Å_eV": -0.13, "greatest_eV": {"here": 0.79, "at_the_same_sites_in_the_perfect_film": 0.89}, "number_over_+0.8_eV": {"here": 0, "at_the_same_sites_in_the_perfect_film": 3}}, "rough_addition_to_the_shifts_beside_the_defect_if_it_were_alone,_with_no_background_or_free_carriers,_as_a_point_charge_in_the_film's_calculated_static_permittivity_eV": -0.22, "mean_seconds_for_one_hole_on_16_vCPUs,_with_the_last_two_starting_from_r²SCAN's_orbitals": {"the start in PBEsol": 285, "r²SCAN": 437, "LAK": 406, "HSE06": 3648}, "run_times": ["r²SCAN ground state, with core levels and field gradients, in VASP, 2 runs (174 to 175 atoms): 909 to 944 s each on 16 vCPUs (AMD EPYC, Intel Xeon).", "single points with a core hole in r²SCAN, then LAK, then HSE06, in VASP, 2 runs (175 atoms): 2,746 to 6,813 s each on 16 vCPUs (AMD EPYC, Intel Xeon).", "LAK ground state, with core levels and field gradients, in VASP (175 atoms): 919 s on 16 vCPUs (AMD EPYC).", "HSE06 ground state, with core levels and field gradients, in VASP (175 atoms): 5,163 s on 16 vCPUs (Intel Xeon)."]}